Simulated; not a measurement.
{"material": "amorphous Y₀.₉Ca₀.₁O₁.₄₅ on GaN", "family": "amorphous insulators on GaN and silicon carbide", "design": {"channel": "GaN", "host": "Y", "guest": "Ca", "share": 0.1, "nitrogen": 0}, "what": "one cell of amorphous Y₀.₉Ca₀.₁O₁.₄₅", "formula": "Ca4Y36O58", "method": "Quenched from the melt with the learned potential PET-MAD, which also gave the vibrations, and relaxed with its cell in r²SCAN (our DFT code). The gap with vibrations is from one snapshot, so its difference from the gap at rest is noisy. A gap is at Γ. It passes over one filled level for every 20 anions, and up to as many empty ones that are spread over fewer than ten atoms. The optical permittivity is from r²SCAN in VASP.", "check_against_measurements": {"summary": "Barriers for holes were compared with 18 photoemission values from three groups, mostly of simple oxides on GaN. A change of insulator within one group's values was 0.63 eV off, against 1.03 eV for predicting no change, but among the metal oxides alone it was hardly better than predicting no change. Barriers for electrons failed the same check (1.6 eV off, no better than no change), and oxynitrides, the interface's own dipole and the other properties are unchecked.", "properties": {"barrier for holes": {"bar": "missed, with an error in a change of 0.63 eV, where 0.5 was allowed and predicting no change gives 1.03", "least_change_taken_as_resolved": "0.65 eV"}}, "failed": {"barrier for electrons": "an error in a change of 1.63 eV, against a bar of 0.50 and 1.60 for predicting no change"}}, "known_limit": "Against 12 measured cases on GaN and SiC, ten of this method's conduction edges were within about 0.8 eV, as often high as low. MgO's was about 3 eV too low, and that of an oxide of Al and Ti 1.5 eV too high. So a change in the barrier for electrons between insulators was no better than predicting none.", "caveats": ["By our own rule, a cell is partly crystallised if its cations' strongest Bragg peak is over half a perfect crystal's. Glassy ones have 0.15 to 0.4 of it, and some lie between.", "The hybrid's gaps of these glasses can miss those of real films by about 2 eV either way. Silica's is 9.9 eV against a measured 8.9 (Afanas'ev and Stesmans, 2000), and MgO's barriers on GaN are 2.3 eV for holes and 0.1 for electrons, against a measured 1.2 and 2.8 (Supardan and colleagues, 2019)."], "quench_ps": 13.8, "partly_crystallised": false, "density_g_cm3": 4.669, "optical_permittivity_zz": 3.644, "gap_ev": {"r2scan": 3.988, "hse06": 4.949, "dielectric_dependent_pbe0": 5.897, "dielectric_dependent_pbe0_with_vibrations": 5.767}, "cations": {"Ca": {"anions_around": 5.25, "median_bond_angstrom": 2.34}, "Y": {"anions_around": 5.917, "median_bond_angstrom": 2.278}}, "largest_force_left_ev_angstrom": 0.022, "structure_from_learned_potential": {"lattice_angstrom": [[11.511, 0.0, 0.0], [0.0, 11.511, 0.0], [0.0, 0.0, 11.511]], "sites_fractional": [["Ca", 0.0543, 0.0673, 0.2931], ["Y", 0.3026, 0.8139, 0.3209], ["Ca", 0.7376, 0.6447, 0.5721], ["Y", 0.4796, 0.818, 0.6132], ["Y", 0.6085, 0.831, 0.3201], ["O", 0.6158, 0.4324, 0.3873], ["O", 0.7898, 0.5905, 0.9301], ["Y", 0.7755, 0.9163, 0.0793], ["O", 0.3641, 0.465, 0.2682], ["O", 0.4958, 0.2132, 0.6169], ["O", 0.5723, 0.4389, 0.1188], ["O", 0.22, 0.1811, 0.423], ["O", 0.2596, 0.1647, 0.6669], ["Y", 0.3361, 0.2822, 0.5392], ["O", 0.5942, 0.7086, 0.716], ["O", 0.1247, 0.8863, 0.9262], ["O", 0.9206, 0.4912, 0.7545], ["O", 0.7417, 0.2449, 0.7208], ["Y", 0.4091, 0.0844, 0.7572], ["O", 0.7121, 0.9309, 0.4572], ["Y", 0.4548, 0.8421, 0.0087], ["O", 0.1742, 0.1344, 0.1558], ["Ca", 0.9738, 0.4751, 0.0647], ["O", 0.8383, 0.0145, 0.7045], ["Y", 0.6885, 0.0708, 0.8168], ["O", 0.363, 0.6908, 0.7062], ["Y", 0.2447, 0.578, 0.6051], ["Y", 0.505, 0.5433, 0.7344], ["O", 0.3556, 0.9362, 0.8795], ["O", 0.4028, 0.2249, 0.1477], ["O", 0.3043, 0.1944, 0.9125], ["O", 0.8549, 0.3593, 0.5117], ["O", 0.0654, 0.6229, 0.9833], ["Y", 0.9297, 0.2003, 0.0414], ["O", 0.8265, 0.0667, 0.9616], ["Y", 0.4301, 0.5722, 0.096], ["Y", 0.7106, 0.5763, 0.0988], ["Y", 0.9657, 0.9691, 0.8455], ["O", 0.8746, 0.8232, 0.9357], ["O", 0.0658, 0.9145, 0.6774], ["Y", 0.4735, 0.5723, 0.4047], ["O", 0.895, 0.1941, 0.2314], ["O", 0.1013, 0.4131, 0.2036], ["O", 0.4548, 0.2013, 0.3923], ["Y", 0.2258, 0.8289, 0.7653], ["Y", 0.2038, 0.5278, 0.8912], ["Y", 0.7978, 0.0533, 0.3295], ["Y", 0.7003, 0.7513, 0.86], ["O", 0.3042, 0.9032, 0.1332], ["O", 0.3163, 0.9318, 0.6304], ["Y", 0.3297, 0.0938, 0.2932], ["O", 0.0635, 0.119, 0.918], ["O", 0.3089, 0.6872, 0.9903], ["O", 0.5722, 0.7132, 0.4742], ["O", 0.9557, 0.0417, 0.4697], ["O", 0.1983, 0.9573, 0.3747], ["Y", 0.7586, 0.41, 0.8296], ["Y", 0.1646, 0.036, 0.5514], ["Y", 0.867, 0.1706, 0.5928], ["O", 0.3359, 0.438, 0.9995], ["O", 0.4505, 0.9377, 0.3856], ["O", 0.6684, 0.4871, 0.6606], ["O", 0.1255, 0.487, 0.4854], ["O", 0.834, 0.3493, 0.998], ["Y", 0.5083, 0.3309, 0.2633], ["Y", 0.1526, 0.2535, 0.8048], ["Y", 0.562, 0.0667, 0.4969], ["Y", 0.9527, 0.6627, 0.8262], ["O", 0.4154, 0.4708, 0.5667], ["O", 0.2122, 0.4242, 0.7241], ["O", 0.562, 0.6779, 0.9993], ["O", 0.0275, 0.2368, 0.6593], ["O", 0.6281, 0.9078, 0.9424], ["O", 0.1074, 0.3675, 0.959], ["O", 0.8802, 0.7275, 0.4517], ["O", 0.3011, 0.6605, 0.4362], ["O", 0.5389, 0.1529, 0.8794], ["Y", 0.8876, 0.8801, 0.5694], ["Y", 0.1558, 0.7652, 0.0655], ["Ca", 0.8414, 0.3718, 0.32], ["Y", 0.1817, 0.5337, 0.3174], ["O", 0.835, 0.7531, 0.7058], ["O", 0.4611, 0.7081, 0.2414], ["O", 0.1314, 0.6574, 0.7461], ["O", 0.5604, 0.9834, 0.6759], ["O", 0.7367, 0.7491, 0.1892], ["O", 0.9185, 0.9239, 0.2207], ["Y", 0.2275, 0.0397, 0.9974], ["Y", 0.2249, 0.3143, 0.1055], ["O", 0.1268, 0.7062, 0.2471], ["Y", 0.645, 0.3351, 0.5572], ["Y", 0.4745, 0.2976, 0.9695], ["Y", 0.0032, 0.4158, 0.6089], ["Y", 0.9146, 0.7277, 0.2753], ["O", 0.5639, 0.427, 0.8659], ["O", 0.8628, 0.5428, 0.2154], ["O", 0.7127, 0.1772, 0.4549], ["O", 0.6616, 0.9878, 0.2173]]}, "structure_after_r2scan": {"lattice_angstrom": [[11.559, -0.142, -0.12], [-0.142, 11.585, 0.137], [-0.12, 0.137, 11.396]], "sites_fractional": [["Ca", 0.0548, 0.0593, 0.2887], ["Y", 0.3036, 0.8157, 0.3215], ["Ca", 0.7328, 0.6492, 0.5767], ["Y", 0.4775, 0.8196, 0.6114], ["Y", 0.6109, 0.828, 0.3238], ["O", 0.5843, 0.431, 0.4015], ["O", 0.7884, 0.5877, 0.937], ["Y", 0.7791, 0.9158, 0.0809], ["O", 0.3527, 0.458, 0.2645], ["O", 0.5054, 0.2138, 0.6098], ["O", 0.5702, 0.4426, 0.122], ["O", 0.223, 0.183, 0.4114], ["O", 0.2654, 0.1719, 0.6594], ["Y", 0.3487, 0.2802, 0.5261], ["O", 0.5914, 0.7081, 0.7179], ["O", 0.1274, 0.8864, 0.9258], ["O", 0.9112, 0.4955, 0.7592], ["O", 0.7498, 0.2462, 0.7206], ["Y", 0.4137, 0.0859, 0.7541], ["O", 0.7148, 0.9302, 0.4579], ["Y", 0.4585, 0.8432, 0.0135], ["O", 0.1714, 0.135, 0.1492], ["Ca", 0.9647, 0.474, 0.0586], ["O", 0.8379, 0.0146, 0.7039], ["Y", 0.6924, 0.0729, 0.8182], ["O", 0.3584, 0.6921, 0.7024], ["Y", 0.2335, 0.5823, 0.6041], ["Y", 0.5011, 0.5414, 0.7267], ["O", 0.3592, 0.9376, 0.8816], ["O", 0.3977, 0.2254, 0.1455], ["O", 0.3126, 0.1907, 0.9015], ["O", 0.8595, 0.3576, 0.5073], ["O", 0.0657, 0.62, 0.986], ["Y", 0.9446, 0.2005, 0.0342], ["O", 0.8361, 0.0632, 0.9613], ["Y", 0.4296, 0.5711, 0.0929], ["Y", 0.7107, 0.5774, 0.1078], ["Y", 0.9669, 0.9668, 0.8453], ["O", 0.8754, 0.8202, 0.9422], ["O", 0.0671, 0.9178, 0.677], ["Y", 0.4616, 0.5716, 0.4048], ["O", 0.9082, 0.1892, 0.2271], ["O", 0.0878, 0.4091, 0.2134], ["O", 0.4579, 0.1891, 0.3852], ["Y", 0.2269, 0.83, 0.766], ["Y", 0.1967, 0.5278, 0.893], ["Y", 0.7988, 0.0565, 0.3271], ["Y", 0.6979, 0.7506, 0.8647], ["O", 0.3078, 0.9081, 0.1361], ["O", 0.3168, 0.9365, 0.6313], ["Y", 0.328, 0.0904, 0.2876], ["O", 0.0707, 0.1155, 0.9094], ["O", 0.3077, 0.6885, 0.9908], ["O", 0.5667, 0.7082, 0.4772], ["O", 0.9585, 0.0455, 0.4684], ["O", 0.201, 0.9564, 0.3756], ["Y", 0.7509, 0.409, 0.8329], ["Y", 0.1674, 0.0391, 0.5495], ["Y", 0.8723, 0.1697, 0.5922], ["O", 0.3306, 0.4363, 0.9984], ["O", 0.455, 0.9265, 0.3952], ["O", 0.6635, 0.4859, 0.6585], ["O", 0.1024, 0.4992, 0.4796], ["O", 0.8361, 0.3395, 0.9936], ["Y", 0.5095, 0.3298, 0.263], ["Y", 0.1592, 0.2538, 0.8014], ["Y", 0.5667, 0.0655, 0.4961], ["Y", 0.949, 0.6648, 0.8285], ["O", 0.3918, 0.4729, 0.5688], ["O", 0.1904, 0.4324, 0.727], ["O", 0.5632, 0.6799, 0.0037], ["O", 0.0296, 0.2408, 0.66], ["O", 0.6307, 0.9073, 0.9431], ["O", 0.1027, 0.3582, 0.9668], ["O", 0.8755, 0.7298, 0.4557], ["O", 0.2931, 0.6589, 0.4326], ["O", 0.5463, 0.1583, 0.8787], ["Y", 0.8872, 0.8829, 0.5689], ["Y", 0.1574, 0.7636, 0.0644], ["Ca", 0.9167, 0.3693, 0.317], ["Y", 0.1764, 0.5392, 0.3164], ["O", 0.8322, 0.7577, 0.7098], ["O", 0.4559, 0.7069, 0.24], ["O", 0.1261, 0.6614, 0.7476], ["O", 0.5612, 0.9837, 0.6779], ["O", 0.7368, 0.7468, 0.1954], ["O", 0.9165, 0.9216, 0.2272], ["Y", 0.2322, 0.0411, 0.9947], ["Y", 0.2229, 0.3205, 0.1201], ["O", 0.1236, 0.7102, 0.247], ["Y", 0.6617, 0.3346, 0.5528], ["Y", 0.4692, 0.2948, 0.9674], ["Y", 0.999, 0.4211, 0.6195], ["Y", 0.915, 0.7276, 0.2798], ["O", 0.557, 0.4299, 0.8658], ["O", 0.8695, 0.5428, 0.2168], ["O", 0.7172, 0.174, 0.452], ["O", 0.6622, 0.9839, 0.2149]]}, "run_times": ["r²SCAN and HSE06 on the channel's crystal in our DFT code (4 atoms): 11 s on 16 vCPUs (Intel Xeon).", "melt, quench and vibrations of the glass with PET-MAD, 6 runs (98 atoms): 1,443 to 2,080 s each on 4 vCPUs (AMD EPYC).", "r²SCAN relaxation of the glass in our DFT code, 6 runs (98 atoms): 178 to 761 s each on 16 vCPUs (Intel Xeon).", "levels of the glass in our DFT code, once with HSE06 and twice with dielectric-dependent PBE0, 6 runs (98 atoms): 370 to 592 s each on 16 vCPUs (Intel Xeon).", "melt and quench of the insulator on the channel with PET-MAD, 10 runs (280 atoms): 638 to 1,789 s each on 16 vCPUs (AMD EPYC, Intel Xeon).", "r²SCAN relaxation of the stack in our DFT code, 10 runs (370 atoms): 399 to 943 s each on 16 vCPUs (Intel Xeon)."]}